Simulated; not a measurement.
{"formula": "HfAu9", "space_group": "C2/m", "property": "relaxed structure and formation energy", "method": {"name": "r²SCAN", "program": "dft", "known_error": "On alloys and other crystals with few anions or none in our tests, it missed measured formation enthalpies by 0.05 eV per atom and volumes by 1.5% on average. Its competing phases and elements may have used any of our builds. Put on one zero, their energies agreed within 0.13 meV per atom in nine of ten, but about one magnetic run in fifty ended in another state."}, "notes": ["A learned potential took the relaxation's first steps, and DFT finished it. No distortion of lower symmetry was looked for, except any that an order of spins or orbitals brings, so the crystal may be unstable against one.", "The values with spin–orbit coupling rest on a further run, with no atom moved. All the others leave it out.", "The hull is built from a list of measured and predicted phases of these elements, in the same method. Most of those were relaxed by a learned potential and then loosely by DFT, which in a few left the potential's cell as it was.", "In our tests the cohesive energies of 22 transition metals missed by 0.4 eV per atom on average, and a compound carries its elements' errors in proportion.", "The states at the Fermi level are averaged over about 0.1 eV.", "A label such as Au1 counts that element's sites, in the structure's order.", "The formation energy is relative to hcp Hf and fcc Au.", "Our list of phases has no other structure of this formula, so none was compared.", "The relaxed crystal is itself among the listed phases, one from the Materials Project."], "values": {"formation_energy_eV_per_atom": -0.198, "energy_above_hull_meV_per_atom": 19, "cohesive_energy_eV_per_atom": 3.91, "band_gap_eV": 0.0, "states_at_fermi_level_per_eV_per_atom": 0.34, "unenhanced_sommerfeld_coefficient_mJ_per_K2_per_mol_of_atoms": 0.79, "density_g_per_cm3": 18.25, "volume_Å3_per_atom": 17.75, "magnetic_order": "none", "formation_energy_with_spin_orbit_eV_per_atom": -0.206, "band_gap_with_spin_orbit_eV": 0.0, "states_at_fermi_level_with_spin_orbit_per_eV_per_atom": 0.35, "dimensions_of_bonding": 3, "is_polar": false, "nearest_neighbours_Å": {"Au–Au": 2.86, "Hf–Au": 2.9}, "neighbours": {"Hf": "12 Au (4 at 2.90, 6 at 2.91 and 2 at 2.93 Å) [cuboctahedron]", "Au1": "12 Au at 2.91 to 2.95 Å [cuboctahedron]", "Au2": "11 Au at 2.86 to 3.02 Å and 1 Hf at 2.91 Å [cuboctahedron]", "Au3": "12 Au at 2.90 to 2.98 Å [cuboctahedron]", "Au4": "9 Au at 2.89 to 2.96 Å and 3 Hf (2 at 2.90 and 1 at 2.93 Å) [cuboctahedron]", "Au5": "10 Au at 2.86 to 3.02 Å and 2 Hf at 2.91 Å [cuboctahedron]"}, "lowest_mixture_of_other_formulas": [{"formula": "HfAu4", "space_group": "Pnma", "share_of_atoms": 0.5, "formation_energy_eV_per_atom": -0.433, "structure_is_by_analogy": true}, {"formula": "Au", "share_of_atoms": 0.5}], "energy_above_that_mixture_meV_per_atom": 19}, "structure": {"cell": {"a": 9.262, "b": 4.101, "c": 9.349, "beta": 91.54}, "sites": [["Hf", "2a", 0, 0, 0], ["Au", "2d", 0, 0.5, 0.5], ["Au", "4i", 0.0993, 0, 0.2978], ["Au", "4i", 0.2025, 0, 0.5991], ["Au", "4i", 0.2985, 0, 0.9032], ["Au", "4i", 0.4066, 0, 0.1987]], "relaxed_in": "r²SCAN", "before_relaxation": {"source": "a calculated one from the Materials Project", "space_group": "C2/m", "cell": {"a": 9.26, "b": 4.083, "c": 9.401, "beta": 92.06}, "sites": [["Hf", "2a", 0, 0, 0], ["Au", "2d", 0, 0.5, 0.5], ["Au", "4i", 0.1001, 0, 0.2973], ["Au", "4i", 0.2017, 0, 0.5987], ["Au", "4i", 0.2972, 0, 0.9031], ["Au", "4i", 0.4083, 0, 0.1977]]}}, "notes_on_the_results": {"notes": ["No lower state came from starting with parallel or opposed spins."]}, "run_times": {"relaxation_and_ground_state": ["The learned potential PET-MAD, first guess at the structure, which DFT may not use (10 atoms): 11 s on 4 vCPUs (Intel Xeon).", "r²SCAN single point, 9 runs: from 8 s (10 atoms, 48 k-points, spin-polarised) to 83 s (10 atoms, 576 k-points) on 4 vCPUs, summing to 4.7 min.", "r²SCAN single point (20 atoms, 96 k-points, spin-polarised, light settings): 32 s on 16 vCPUs (Intel Xeon).", "r²SCAN single point (20 atoms, 90 k-points, spin-polarised, light settings): 4 s on one H100 GPU.", "r²SCAN relaxation (10 atoms, 192 k-points, 6 steps): 35 s on 4 vCPUs (AMD EPYC).", "r²SCAN single point with band energies (10 atoms, 288 k-points, bands at 347 k-points): 37 s on 4 vCPUs (AMD EPYC 9R45).", "r²SCAN single point with density of states (10 atoms, 144 k-points, 1,152-point k-mesh for the density of states): 68 s on 4 vCPUs (Intel Xeon Platinum 8259CL).", "r²SCAN+SOC single point with density of states (10 atoms, 144 k-points, 1,152-point k-mesh for the density of states): 59 s on 16 vCPUs (AMD EPYC).", "Together these used 53 vCPU-minutes and 4 s of an H100."]}}